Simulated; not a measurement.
{"formula": "CrPd9Sn2", "space_group": "P4/mmm", "property": "relaxed structure and formation energy", "method": {"name": "r²SCAN", "program": "dft", "known_error": "On magnetic metals in our tests, it missed measured formation enthalpies by 0.08 eV per atom and volumes by 2% on average. Its competing phases and elements may have used any of our builds. Put on one zero, their energies agreed within 0.13 meV per atom in nine of ten, but about one magnetic run in fifty ended in another state."}, "notes": ["A learned potential took the relaxation's first steps, and DFT finished it. No distortion of lower symmetry was looked for, except any that an order of spins or orbitals brings, so the crystal may be unstable against one.", "The values with spin–orbit coupling rest on a further run, with no atom moved and the spins started along c. All the others leave it out.", "The hull is built from a list of measured and predicted phases of these elements, in the same method. Most of those were relaxed by a learned potential and then loosely by DFT, which in a few left the potential's cell as it was.", "In our tests the cohesive energies of 22 transition metals missed by 0.4 eV per atom on average, and a compound carries its elements' errors in proportion.", "The states at the Fermi level are averaged over about 0.1 eV.", "A label such as Pd1 counts that element's sites, in the structure's order.", "Our list of phases has no other structure of this formula, so none was compared.", "r²SCAN puts the magnetic metals Cr, Fe and Co too low in energy beside many of their compounds, so one that has been made can seem unstable, most of all where that element is among its competing phases. In our tests, the formation energies of CoSb, Co₂P, Zr₂Co, HfCo₂, FeGe, FeSi and Cr₃Si lay about 0.1 to 0.2 eV per atom above measured ones, but those of Pt's alloys with Cr or Fe (CrPt₃, FePt, FePt₃ and Fe₃Pt) lay about as far below. r²SCAN puts grey tin, the reference for Sn, about 0.1 eV per atom too far below white tin, the metal (against the real difference in Mehl et al., arXiv:2010.07168). So a metal's formation energy can be about 0.1 eV too high for each Sn atom, as our fit to measured intermetallics also finds, with a wide scatter. That changes its energy above the hull only where elemental Sn is a competing phase.", "r²SCAN can give a metal moments that are too large, or that the real one lacks, and can choose the wrong order."], "values": {"formation_energy_eV_per_atom": -0.367, "energy_above_hull_meV_per_atom": 20, "cohesive_energy_eV_per_atom": 4.28, "band_gap_eV": 0.0, "states_at_fermi_level_per_eV_per_atom": 0.7, "unenhanced_sommerfeld_coefficient_mJ_per_K2_per_mol_of_atoms": 1.65, "density_g_per_cm3": 11.05, "volume_Å3_per_atom": 15.62, "magnetic_order": "antiferromagnetic", "kind_of_order_is_decided_in_this_method": true, "net_moment_μB_per_formula_unit": 0.0, "formation_energy_with_spin_orbit_eV_per_atom": -0.363, "band_gap_with_spin_orbit_eV": 0.0, "states_at_fermi_level_with_spin_orbit_per_eV_per_atom": 0.69, "dimensions_of_bonding": 3, "is_polar": false, "nearest_neighbours_Å": {"Cr–Pd": 2.76, "Pd–Pd": 2.76, "Pd–Sn": 2.81}, "neighbours": {"Cr": "12 Pd (8 at 2.76 and 4 at 2.82 Å) [cuboctahedron]", "Pd1": "8 Pd at 2.76 Å and 4 Cr at 2.82 Å [cuboctahedron]", "Pd2": "8 Pd at 2.82 Å and 4 Sn at 2.83 Å [cuboctahedron]", "Pd3": "4 Sn at 2.82 Å and 8 Pd at 2.82 Å [cuboctahedron]", "Pd4": "2 Cr at 2.76 Å, 8 Pd (2 at 2.76 and 6 at 2.82 Å) and 2 Sn at 2.81 Å [cuboctahedron]", "Sn": "12 Pd (4 at 2.81, 4 at 2.82 and 4 at 2.83 Å) [cuboctahedron]"}, "shortest_distances_of_other_pairs_Å": {"Cr–Sn": 3.9, "Cr–Cr": 3.98, "Sn–Sn": 3.98}, "lowest_mixture_of_other_formulas": [{"formula": "Pd3Sn", "space_group": "Pm-3m", "share_of_atoms": 0.667, "formation_energy_eV_per_atom": -0.5, "structure_is_from": "the Materials Project"}, {"formula": "CrPd3", "space_group": "Pm-3m", "share_of_atoms": 0.333, "formation_energy_eV_per_atom": -0.161, "structure_is_from": "the Materials Project"}], "energy_above_that_mixture_meV_per_atom": 20}, "structure": {"cell": {"a": 3.982, "c": 11.818}, "sites": [["Cr", "1a", 0, 0, 0], ["Pd", "1c", 0.5, 0.5, 0], ["Pd", "2e", 0, 0.5, 0.5], ["Pd", "2h", 0.5, 0.5, 0.3307], ["Pd", "4i", 0, 0.5, 0.1614], ["Sn", "2g", 0, 0, 0.3296]], "relaxed_in": "r²SCAN", "before_relaxation": {"source": "a calculated one from the Alexandria database", "space_group": "P4/mmm", "cell": {"a": 4.011, "c": 11.908}, "sites": [["Cr", "1a", 0, 0, 0], ["Pd", "1c", 0.5, 0.5, 0], ["Pd", "2e", 0, 0.5, 0.5], ["Pd", "2h", 0.5, 0.5, 0.3304], ["Pd", "4i", 0, 0.5, 0.16], ["Sn", "2g", 0, 0, 0.329]]}}, "notes_on_the_results": {"notes": ["The formation energy is relative to antiferromagnetic bcc Cr, fcc Pd (ferromagnetic in r²SCAN, unlike the real metal; the moments lower that metal by about 10 meV per Pd atom) and grey Sn."]}, "run_times": {"relaxation_and_ground_state": ["The learned potential PET-OMat, first guess at the structure, which DFT may not use (12 atoms): 8 s on 4 vCPUs (Intel Xeon).", "r²SCAN single point, 5 runs (12 atoms, spin-polarised): from 12 s (50 k-points) to 24 s (256 k-points, light settings) on 4 vCPUs (AMD EPYC), summing to 94 s.", "r²SCAN single point, 7 runs (spin-polarised): from 12 s (24 atoms, 100 k-points, light settings) to 35 s (24 atoms, 294 k-points) on 16 vCPUs, summing to 2.5 min.", "r²SCAN relaxation, 2 runs (spin-polarised): 24 s (12 atoms, 196 k-points, 5 steps) and 26 s (24 atoms, 100 k-points, 4 steps) on 16 vCPUs (AMD EPYC).", "r²SCAN single point with band energies (24 atoms, 294 k-points, bands at 72 k-points, spin-polarised): 45 s on 16 vCPUs (AMD EPYC).", "r²SCAN single point with density of states (24 atoms, 75 k-points, 600-point k-mesh for the density of states, spin-polarised): 44 s on 16 vCPUs (Intel Xeon).", "r²SCAN+SOC single point with density of states (24 atoms, 75 k-points, 600-point k-mesh for the density of states): 2.2 min on 16 vCPUs (AMD EPYC).", "Together these used 2.0 vCPU-hours."]}}